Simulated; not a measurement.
{"formula": "CuHg2InS4", "space_group": "Pmn2_1", "property": "lattice thermal conductivity", "of": {"temperature_K": 300}, "method": {"name": "the phonons' Boltzmann equation with three-phonon, four-phonon and isotope scattering but none by electrons, and wave-like tunnelling between branches, on forces from r²SCAN", "program": "The DFT code, phono3py 4.13 and FourPhonon 1.3, with our own scripts for the force constants", "known_error": "In our test of r²SCAN near 300 K on 44 crystals that are bonded in three dimensions, it lay typically 13% above single crystals' measured values and 50% above polycrystals', and one in ten was off by a factor of 2. None of those was a metal or a magnet, or held hydrogen."}, "notes": ["The crystal is taken as perfectly ordered, and any mixing of its elements on one kind of site, as in a solid solution, would usually lower the conductivity, and greatly if their masses differ widely.", "The conductivity is a mean over directions, for the perfect lattice as it is at 0 K, whether or not that survives to this temperature.", "The force constants were fitted to the forces in 86 randomly displaced supercells, without the long-range forces of Born charges, which need a gap.", "In r²SCAN the crystal has no gap, or one of under 0.1 eV. Heat that electrons carry, which is most of a good metal's, is left out, and so is their scattering of phonons. In our test, InAs, InSb and black phosphorus, whose calculated gaps are under 0.1 eV, came within 13% of their measured conductivities. Cu, TiC and θ-TaN came within 15% of the lattice's part in published calculations that have that scattering, but W was 4 times as high. Al was about 2 to 3.5 times as high as published even without it. TiN, HfN, TaC and NbC, which were checked for their high values, were 4 to 9 times as high as published lattice parts.", "The strongest bonds set the cubic forces' share, which says little of a loosely held atom.", "The carriers' medians are weighted by the heat that each mode carries, and that of the free path needn't be the product of the other two. These medians follow whichever modes still carry the heat, so more scattering can raise them.", "Branches are counted from the lowest at each wavevector.", "The phonons' mesh has 441 wavevectors, and a listed mode's share of the heat is that of all its equivalent wavevectors together. The modes nearest Γ also stand for the longer waves that the mesh misses, so their shares, and those of the lowest frequencies, depend on the mesh. The four-phonon rates are sampled at random, so the lifetime and share of a mode that is scattered mostly that way can be far off.", "Tunnelling between branches is in the conductivity, and is left out of the shares of the heat and of the medians.", "The heat capacity and the diffusivity too are the vibrations' alone.", "The supercells' electrons are smeared by 0.2 eV, which weakens any anomaly that comes from the Fermi surface.", "Wavevectors q are in the reciprocal axes of the conventional cell.", "The values leave out spin–orbit coupling.", "The remaining notes are on the crystal's structure and ground state.", "r²SCAN puts Cu's and Ag's filled d levels too high, so such a compound's gap is typically 0.6 to 1.1 eV too narrow, and can close."], "values": {"conductivity_W_per_m_K": 1.2, "conductivity_by_axis_W_per_m_K": {"a": 1.7, "b": 0.93, "c": 1.1}, "isotopically_pure_conductivity_W_per_m_K": 1.2, "conductivity_in_100_nm_grains_W_per_m_K": 0.88, "conductivity_by_axis_within_one_100_nm_grain_W_per_m_K": {"a": 1.3, "b": 0.61, "c": 0.74}, "frequency_below_which_heat_is_carried_in_100_nm_grains_cm-1": {"50%": 49, "90%": 103}, "percent_of_heat_by_the_lowest_three_branches_in_100_nm_grains": 34, "lattice_thermal_diffusivity_mm2_per_s": 0.75, "isochoric_heat_capacity_MJ_per_m3_K": 1.64, "heat_carriers": {"median_free_path_nm": 12, "median_speed_km_per_s": 1.5, "median_lifetime_ps": 12, "percent_of_heat_capacity_that_carries_half_the_heat": 0.85}, "frequency_below_which_heat_is_carried_cm-1": {"50%": 25, "90%": 95}, "percent_of_heat_by_frequency_cm-1": {"0 to 20": 34, "20 to 40": 25, "40 to 60": 12, "60 to 80": 11, "80 to 100": 10, "100 to 120": 4, "over 120": 4}, "percent_of_heat_by_branch": {"1": 22, "2": 21, "3": 5, "4": 8, "5": 2, "6": 2, "7 to 48": 41}, "modes_that_carry_the_most_heat": [{"branch": 4, "at": "q = (0, 1/7, 0)", "equivalent_wavevectors": 2, "frequency_cm-1": 25, "speed_km_per_s": 3.6, "lifetime_ps": 43, "percent_of_heat": 5.2}, {"branch": 1, "at": "q = (1/7, 0, 1/9)", "equivalent_wavevectors": 4, "frequency_cm-1": 14, "speed_km_per_s": 1.6, "lifetime_ps": 96, "percent_of_heat": 3.5}, {"branch": 1, "at": "q = (1/7, 0, 0)", "equivalent_wavevectors": 2, "frequency_cm-1": 9, "speed_km_per_s": 1.5, "lifetime_ps": 180, "percent_of_heat": 3.4}, {"branch": 2, "at": "q = (1/7, 0, 0)", "equivalent_wavevectors": 2, "frequency_cm-1": 10, "speed_km_per_s": 1.7, "lifetime_ps": 130, "percent_of_heat": 3.1}, {"branch": 2, "at": "q = (0, 0, 1/9)", "equivalent_wavevectors": 2, "frequency_cm-1": 9, "speed_km_per_s": 1.5, "lifetime_ps": 170, "percent_of_heat": 3.0}, {"branch": 1, "at": "q = (0, 0, 1/9)", "equivalent_wavevectors": 2, "frequency_cm-1": 8, "speed_km_per_s": 1.4, "lifetime_ps": 190, "percent_of_heat": 2.8}, {"branch": 1, "at": "q = (0, 1/7, 0)", "equivalent_wavevectors": 2, "frequency_cm-1": 11, "speed_km_per_s": 1.5, "lifetime_ps": 100, "percent_of_heat": 2.3}, {"branch": 2, "at": "q = (0, 1/7, 1/9)", "equivalent_wavevectors": 4, "frequency_cm-1": 16, "speed_km_per_s": 1.7, "lifetime_ps": 51, "percent_of_heat": 2.2}], "heat_capacity_weighted_anharmonic_linewidth_percent_of_frequency": 3.7, "cubic_forces_at_classical_thermal_displacements_percent_of_harmonic": 25, "four_phonon_percent_of_heat_carrying_phonons_scattering": 32, "tunnelling_percent_of_conductivity": 10}, "structure": {"cell": {"a": 8.022, "b": 7.059, "c": 6.648}, "sites": [["Cu", "2a", 0, 0.1621, 0], ["Hg", "4b", 0.2488, 0.3318, 0.4942], ["In", "2a", 0, 0.8377, 0.4979], ["S", "2a", 0, 0.1577, 0.6538], ["S", "2a", 0, 0.8601, 0.1239], ["S", "4b", 0.2359, 0.3202, 0.1069]], "relaxed_in": "r²SCAN", "starting_structure": "a calculated one from the Alexandria database"}, "ground_state": {"method": "r²SCAN", "program": "dft", "energy_above_hull_meV_per_atom": 15, "magnetic_order": "none"}, "notes_on_the_results": {"notes": ["The conductivity would be 63% higher without four-phonon scattering, and unchanged in the relaxation-time approximation.", "Our own correction for the longest sound waves, which phono3py's mesh samples poorly, gives 14% of the conductivity.", "The grains' walls are taken to scatter every phonon. The conductivity in grains includes 0.12 W/(m K) of tunnelling, which was calculated again with the walls' scattering added to the modes' widths. The values by axis within one grain include tunnelling.", "Tunnelling isn't calculated again for the mean values without four-phonon scattering and with one isotope of each element, but is held at 0.12 W/(m K).", "By the fitted force constants, the lowest optical mode at Γ is 24 cm⁻¹, moving the atoms mostly along a, with 93% of its kinetic energy on Hg; and the lowest mode of the waves that double the cell, at q = (0, 1/2, 0), is 22 cm⁻¹, moving the atoms mostly along a, with 80% of its kinetic energy on Hg. Under 40 cm⁻¹ the fit can be off by tens of cm⁻¹, and can hide a weak instability. A mode can be low because its atoms are heavy, so these shares needn't show which atom is held most loosely.", "A separate calculation of its harmonic spectrum, by frozen waves, found no imaginary mode at its own wavevectors."]}, "run_times": {"this_property": ["Drawing of randomly displaced supercells: 2 s on 4 vCPUs (AMD EPYC).", "r²SCAN single point, 90 runs: from 19 s (48 atoms, 18 k-points) to 2.4 min (80 atoms, 36 k-points) on 16 vCPUs (AMD EPYC), summing to 69 min.", "phono3py and FourPhonon, phonon Boltzmann transport with three-phonon scattering and randomly sampled four-phonon processes, after a fit of force constants to given forces (16 atoms, 441 three-phonon q-points): 3.2 min on 16 vCPUs (Intel Xeon).", "Together these used 19 vCPU-hours."]}}